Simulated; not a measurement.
{"formula": "LaAc2ThBi4", "space_group": "P2/m", "property": "relaxed structure and formation energy", "method": {"name": "r²SCAN+rVV10", "program": "our DFT code", "known_error": "On compounds with a large volume per atom in our tests, it missed measured formation enthalpies by 0.06 eV per atom and volumes by 1.7% on average."}, "notes": ["A learned potential took the relaxation's first steps, and DFT finished it. No distortion of lower symmetry was looked for, except any that an order of spins or orbitals brings, so the crystal may be unstable against one.", "The values with spin–orbit coupling rest on a further run, with no atom moved. All the others leave it out. In our tests on ThN and ThTe, the coupling raised the formation energy by 0.01 eV per atom in our DFT code, but by 0.06 and 0.03 in VASP.", "The hull is built from a list of measured and predicted phases of these elements, in the same method. Most of those were relaxed by a learned potential and then loosely by DFT, which in a few left the potential's cell as it was.", "In our tests the cohesive energies of Th to Cm missed by up to 1 eV per atom.", "Without spin–orbit coupling, which lowers free atoms of Tl, Pb, Bi and Po, the cohesive energy is too high.", "The states at the Fermi level are averaged over about 0.1 eV.", "A label such as Ac1 counts that element's sites, in the structure's order.", "The formation energy is relative to double hcp La, fcc Ac, fcc Th and rhombohedral Bi.", "Our list of phases has no other structure of this formula, so none was compared."], "values": {"formation_energy_eV_per_atom": -1.167, "energy_above_hull_meV_per_atom": 0, "cohesive_energy_eV_per_atom": 4.72, "band_gap_eV": 0.0, "states_at_fermi_level_per_eV_per_atom": 0.31, "unenhanced_sommerfeld_coefficient_mJ_per_K2_per_mol_of_atoms": 0.73, "density_g_per_cm3": 9.21, "volume_Å3_per_atom": 37.44, "magnetic_order": "none", "formation_energy_with_spin_orbit_eV_per_atom": -1.154, "band_gap_with_spin_orbit_eV": 0.0, "states_at_fermi_level_with_spin_orbit_per_eV_per_atom": 0.33, "dimensions_of_bonding": 3, "is_polar": false, "nearest_neighbours_Å": {"Th–Bi": 3.26, "La–Bi": 3.3, "Ac–Bi": 3.39}, "neighbours": {"La": "6 Bi at 3.30 Å [octahedron]", "Ac1": "6 Bi at 3.43 Å [octahedron]", "Ac2": "6 Bi at 3.39 Å [octahedron]", "Th": "6 Bi (2 at 3.26 and 4 at 3.27 Å) [octahedron]", "Bi1": "2 Th at 3.27 Å, 1 La at 3.30 Å and 3 Ac (1 at 3.39 and 2 at 3.43 Å)", "Bi2": "1 Th at 3.26 Å, 2 La at 3.30 Å and 3 Ac (2 at 3.39 and 1 at 3.43 Å)"}, "lowest_mixture_of_other_formulas": [{"formula": "AcBi", "space_group": "Fm-3m", "share_of_atoms": 0.5, "formation_energy_eV_per_atom": -1.29, "structure_is_by_analogy": true}, {"formula": "LaThBi2", "space_group": "R-3m", "share_of_atoms": 0.5, "formation_energy_eV_per_atom": -1.045, "structure_is_from": "OQMD"}], "energy_above_that_mixture_meV_per_atom": 0}, "structure": {"cell": {"a": 8.185, "b": 4.725, "c": 8.209, "beta": 109.34}, "sites": [["La", "1a", 0, 0, 0], ["Ac", "1f", 0, 0.5, 0.5], ["Ac", "1g", 0.5, 0, 0.5], ["Th", "1e", 0.5, 0.5, 0], ["Bi", "2m", 0.2582, 0, 0.7649], ["Bi", "2n", 0.2496, 0.5, 0.2371]], "relaxed_in": "r²SCAN+rVV10", "before_relaxation": {"source": "a calculated one from the Alexandria database", "space_group": "P2/m", "cell": {"a": 8.231, "b": 4.752, "c": 8.254, "beta": 109.36}, "sites": [["La", "1a", 0, 0, 0], ["Ac", "1f", 0, 0.5, 0.5], ["Ac", "1g", 0.5, 0, 0.5], ["Th", "1e", 0.5, 0.5, 0], ["Bi", "2m", 0.2583, 0, 0.7652], ["Bi", "2n", 0.2494, 0.5, 0.2367]]}}, "notes_on_the_results": {"notes": ["Actinium and thorium have no stable isotopes, so this crystal is radioactive.", "No lower state came from starting with parallel or opposed spins."]}, "run_times": {"relaxation_and_ground_state": ["The learned potential PET-MAD, first guess at the structure, which DFT may not use (8 atoms): 13 s on 4 vCPUs (Intel Xeon).", "Our DFT code, r²SCAN+rVV10 single point, 5 runs (8 atoms): from 44 s (120 k-points, light settings) to 82 s (32 k-points, spin-polarised) on 4 vCPUs (Intel Xeon), summing to 4.7 min.", "Our DFT code, r²SCAN+rVV10 single point, 7 runs (spin-polarised, light settings): from 32 s to 2.5 min (both of those: 8 atoms, 120 k-points) on 16 vCPUs (Intel Xeon), summing to 8.8 min.", "Our DFT code, r²SCAN+rVV10 relaxation, 2 runs (8 atoms): 86 s (120 k-points, 8 steps) and 4.1 min (288 k-points, 4 steps) on 16 vCPUs (Intel Xeon).", "Our DFT code, r²SCAN+rVV10 single point with band energies (8 atoms, 144 k-points, bands at 236 k-points): 30 s on 16 vCPUs (Intel Xeon).", "Our DFT code, r²SCAN+rVV10 single point with density of states (8 atoms, 54 k-points, 432-point k-mesh for the density of states): 19 s on 16 vCPUs (Intel Xeon).", "Our DFT code, r²SCAN+rVV10+SOC single point with density of states (8 atoms, 54 k-points, 432-point k-mesh for the density of states): 3.5 min on 16 vCPUs (Intel Xeon).", "Together these used 5.3 vCPU-hours."]}}